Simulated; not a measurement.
{"formula": "Cd2BeO3", "space_group": "Cmc2_1", "property": "point defect", "of": {"defect": "Al on Be's site"}, "method": {"name": "HSE06 supercell at one k-point, with the atoms held where r²SCAN left them after a search in PBEsol, and corrected for its size", "program": "VASP 6.6.1, with our DFT code for the band gap and the permittivities, and pydefect 0.10.1 for the correction"}, "notes": ["Charges from +1 to −1 were calculated, in a supercell of 72 atoms whose images lie 9.9 Å apart. There, at one mean-value k-point, away from Γ, VASP relaxed eight defect structures with PBEsol, and then, with r²SCAN, the best at each charge that the defect held. A relaxation stops, often at its first step in the second functional, once it is predicted to gain under 4 meV more in the first or 8 meV in the second, and that gain is counted. One that runs out of steps may have up to 50 meV left. The size correction (after Kumagai and Oba) uses a static permittivity of 9.6 to 14.1 by axis.", "Only the nearest neighbours are listed, so longer bonds may be left out.", "A shallow level's depth isn't the hybrid's own, since the model takes its mass and permittivity from the study in r²SCAN.", "The remaining notes are on the crystal's structure and ground state.", "The gap of an oxide of Zn, Cd, In or tetravalent Sn in r²SCAN is often half the real one."], "caution": "Some of these results are doubtful; see the notes after them.", "values": {"host_band_gap_eV": 2.15, "stable_charges": [1, 0], "further_charges_may_be_stable": true, "transition_levels": [{"charges": "+1/0", "above_valence_band_eV": 2.12, "below_conduction_band_eV": 0.03, "kind": "shallow donor"}]}, "structure": {"cell": {"a": 10.066, "b": 5.78, "c": 4.972}, "sites": [["Cd", "8b", 0.1554, 0.186, 0], ["Be", "4a", 0, 0.3484, 0.4795], ["O", "4a", 0, 0.4127, 0.1562], ["O", "8b", 0.1367, 0.1936, 0.5453]], "relaxed_in": "r²SCAN", "starting_structure": "a calculated one from the Alexandria database"}, "ground_state": {"method": "r²SCAN", "program": "our DFT code", "energy_above_hull_meV_per_atom": 82, "magnetic_order": "none"}, "notes_on_the_results": {"notes": ["VASP then ran HSE06 on two of the defect's structures and on the perfect cell, with the atoms held. Those are the states that were stable in r²SCAN or might become so, and the hybrid hasn't tested any other charge. The valence-band top is the perfect cell's highest level, moved by r²SCAN's step from its k-point to the true top, and the gap of 2.1 eV is HSE06's by our DFT code.", "As the Fermi level rises through the gap, the defect's charge goes from +1 to 0. (+1/0) is shallow: no deeper state of its electron was found, and a hydrogen-like model with a calculated band mass of 0.26 free-electron masses binds it by roughly 0.03 eV. No negative state was found to be stable in the gap.", "Counting from the valence-band top, the study from r²SCAN's energies, in the same gap, has (+1/0) shallow, about 0.03 eV from the conduction-band bottom by a hydrogen-like model.", "At a charge of +1, it has 4 O at 1.75 Å, where Be had 4 O at 1.64 to 1.67 Å.", "In HSE06 some of the charge is in a band at a charge of 0, so that state is left out.", "At a charge of −1 the extra electrons spread widely from each of the search's usual starting structures that settled in PBEsol, whose conduction band lies too low. So three distorted starting structures were relaxed again at a k-point where that band lies 1.07 eV higher. None gave a settled structure with those electrons localised in the gap. A DX centre isn't ruled out.", "These further numbers aren't settled. A state at a charge of 0 isn't counted, since some of the charge is in a band. If it is counted, then by HSE06's own states, at +1 and 0, (+1/0) lies 0.43 eV inside the conduction band. The energy of so spread an electron depends on the cell. At its one k-point, the perfect crystal's lowest empty level lies 0.78 eV above the conduction-band bottom, and the electron gains up to 0.15 eV by exchange with itself."], "on_the_method": {"known_error": "Twenty donors' levels were 0.13 eV from measured ones on average, but the eight deeper than 0.1 eV were 0.3 off and the worst 1.2."}}, "run_times": {"this_property": ["Our DFT code, r²SCAN single point (12 atoms, 72 k-points): 12 s on 4 vCPUs (Intel Xeon Platinum 8259CL).", "Our DFT code, HSE06 single point with band energies (12 atoms, 150 k-points, bands at 3 k-points): 47 s on 16 vCPUs (AMD EPYC).", "Our DFT code, r²SCAN single point with band energies (12 atoms, 150 k-points, bands at 4 k-points): 7 s on 4 vCPUs (AMD EPYC 9R45).", "Our DFT code, r²SCAN DFPT Γ-point phonons, permittivity and Born charges with their ground state (12 atoms, 160 k-points, further k-points of its own for the field's response): 1.7 min on 16 vCPUs (AMD EPYC).", "pydefect, finite-size charge corrections, 8 runs: 2 to 6 s each on 4 vCPUs, summing to 25 s.", "Its runs, timed or not, include those on the perfect crystal, and the semilocal search for the defect's structures."]}}